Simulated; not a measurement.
{"formula": "Ag2In2TeS3", "space_group": "C2", "property": "shifts of the vibrations at Γ with pressure", "method": {"name": "harmonic modes at Γ, from force constants by displacements in r²SCAN+rVV10, in cells with 2% less and more volume, with the shape and atoms relaxed", "program": "The DFT code, with our own scripts for the modes and their slopes", "known_error": "In our tests on 14 insulators without moments, half of 62 measured slopes, all under 10 cm⁻¹ per GPa, were met within 0.4, and nine in ten within 1.1."}, "notes": ["A Grüneisen parameter is −d ln ν/d ln V, and a slope is that times the frequency over the bulk modulus, both at zero pressure and 0 K.", "Under 50 cm⁻¹ neither a Grüneisen parameter nor a slope counts as a value, since a small error in the forces can change them much.", "In our tests, two codes' Grüneisen parameters differed by up to 0.15 for lines above 170 cm⁻¹, and mostly by up to 0.4 for those from 90 to 150, and none under 90 was compared. For a line near 90 cm⁻¹ that pressure softens fast, they were −5.9 and −4.4.", "Polar modes are taken at their transverse frequencies.", "The cell's angles change too, so the axes' changes needn't add up to the volume's.", "The values leave out spin–orbit coupling.", "The remaining notes are on the crystal's structure and ground state.", "r²SCAN+rVV10 puts Cu's and Ag's filled d levels too high, so such a compound's gap is typically 0.6 to 1.1 eV too narrow, and can close."], "structure": {"cell": {"a": 13.012, "b": 5.93, "c": 6.091, "beta": 116.75}, "sites": [["Ag", "4c", 0.1423, 0, 0.8636], ["In", "4c", 0.1276, 0.4635, 0.3885], ["Te", "2a", 0, 0.7439, 0], ["S", "2b", 0, 0.2295, 0.5], ["S", "4c", 0.2488, 0.2185, 0.2667]], "relaxed_in": "r²SCAN+rVV10", "starting_structure": "a calculated one, made by putting other elements into a structure from the Materials Project or the Crystallography Open Database and relaxing it with the learned potential PET-OMat"}, "values": {"highest_mode_slope_cm-1_per_GPa": 7.3, "highest_mode_gruneisen_parameter": 1.28, "least_gruneisen_parameter_of_modes_from_50_cm-1": -0.7, "modes": [{"frequency_cm-1": 21, "symmetry": "B", "allowed_in": "Raman and infrared", "gruneisen_parameter": null, "slope_cm-1_per_GPa": null, "kinetic_energy_and_motion": "Ag 70%"}, {"frequency_cm-1": 32, "symmetry": "A", "allowed_in": "Raman and infrared", "gruneisen_parameter": null, "slope_cm-1_per_GPa": null, "kinetic_energy_and_motion": "Ag 74%"}, {"frequency_cm-1": 49, "symmetry": "B", "allowed_in": "Raman and infrared", "gruneisen_parameter": null, "slope_cm-1_per_GPa": null, "kinetic_energy_and_motion": "Ag 52%, In 33%"}, {"frequency_cm-1": 55, "symmetry": "A", "allowed_in": "Raman and infrared", "gruneisen_parameter": 0.2, "slope_cm-1_per_GPa": 0.2, "kinetic_energy_and_motion": "Ag 72%, In 17%"}, {"frequency_cm-1": 64, "symmetry": "B", "allowed_in": "Raman and infrared", "gruneisen_parameter": -0.7, "slope_cm-1_per_GPa": -0.8, "kinetic_energy_and_motion": "In 52%, Ag 24%, Te 17%"}, {"frequency_cm-1": 69, "symmetry": "A", "allowed_in": "Raman and infrared", "gruneisen_parameter": -0.2, "slope_cm-1_per_GPa": -0.2, "kinetic_energy_and_motion": "In 61%, Ag 28%"}, {"frequency_cm-1": 101, "symmetry": "A", "allowed_in": "Raman and infrared", "gruneisen_parameter": 0.8, "slope_cm-1_per_GPa": 1.5, "kinetic_energy_and_motion": "Ag 53%, In 25%, Te 19%"}, {"frequency_cm-1": 122, "symmetry": "B", "allowed_in": "Raman and infrared", "gruneisen_parameter": 2.0, "slope_cm-1_per_GPa": 4.3, "kinetic_energy_and_motion": "In 47%, Ag 40%"}, {"frequency_cm-1": 127, "symmetry": "B", "allowed_in": "Raman and infrared", "gruneisen_parameter": 1.7, "slope_cm-1_per_GPa": 3.9, "kinetic_energy_and_motion": "Te 60%, Ag 35%"}, {"frequency_cm-1": 136, "symmetry": "A", "allowed_in": "Raman and infrared", "gruneisen_parameter": 1.0, "slope_cm-1_per_GPa": 2.5, "kinetic_energy_and_motion": "In 65%, Ag 25%"}, {"frequency_cm-1": 173, "symmetry": "A", "allowed_in": "Raman and infrared", "gruneisen_parameter": 1.24, "slope_cm-1_per_GPa": 3.9, "kinetic_energy_and_motion": "In 52%, Te 44%"}, {"frequency_cm-1": 174, "symmetry": "B", "allowed_in": "Raman and infrared", "gruneisen_parameter": 1.25, "slope_cm-1_per_GPa": 3.9, "kinetic_energy_and_motion": "Te 52%, In 42%"}, {"frequency_cm-1": 211, "symmetry": "B", "allowed_in": "Raman and infrared", "gruneisen_parameter": 2.09, "slope_cm-1_per_GPa": 8.0, "kinetic_energy_and_motion": "S 82%; stretches Ag–S"}, {"frequency_cm-1": 214, "symmetry": "A", "allowed_in": "Raman and infrared", "gruneisen_parameter": 2.44, "slope_cm-1_per_GPa": 9.5, "kinetic_energy_and_motion": "S 83%; stretches Ag–S"}, {"frequency_cm-1": 226, "symmetry": "B", "allowed_in": "Raman and infrared", "gruneisen_parameter": 1.92, "slope_cm-1_per_GPa": 7.9, "kinetic_energy_and_motion": "S 96%; stretches Ag–S"}, {"frequency_cm-1": 267, "symmetry": "A", "allowed_in": "Raman and infrared", "gruneisen_parameter": 1.44, "slope_cm-1_per_GPa": 7.0, "kinetic_energy_and_motion": "S 90%; stretches In–S and Ag–S"}, {"frequency_cm-1": 272, "symmetry": "B", "allowed_in": "Raman and infrared", "gruneisen_parameter": 1.63, "slope_cm-1_per_GPa": 8.0, "kinetic_energy_and_motion": "S 78%, In 20%; stretches In–S and Ag–S"}, {"frequency_cm-1": 289, "symmetry": "A", "allowed_in": "Raman and infrared", "gruneisen_parameter": 1.54, "slope_cm-1_per_GPa": 8.1, "kinetic_energy_and_motion": "S 85%; stretches In–S and Ag–S"}, {"frequency_cm-1": 305, "symmetry": "A", "allowed_in": "Raman and infrared", "gruneisen_parameter": 1.28, "slope_cm-1_per_GPa": 7.1, "kinetic_energy_and_motion": "S 86%; stretches In–S"}, {"frequency_cm-1": 309, "symmetry": "B", "allowed_in": "Raman and infrared", "gruneisen_parameter": 1.28, "slope_cm-1_per_GPa": 7.2, "kinetic_energy_and_motion": "S 89%; stretches In–S"}, {"frequency_cm-1": 315, "symmetry": "B", "allowed_in": "Raman and infrared", "gruneisen_parameter": 1.28, "slope_cm-1_per_GPa": 7.3, "kinetic_energy_and_motion": "S 92%; stretches In–S"}], "bulk_modulus_GPa": 55, "percent_change_of_axes_for_1_percent_of_volume": {"a": 0.32, "b": 0.42, "c": 0.24}}, "ground_state": {"method": "r²SCAN+rVV10", "program": "dft", "energy_above_hull_meV_per_atom": 43, "magnetic_order": "none"}, "notes_on_the_results": {"notes": ["A separate calculation of its harmonic spectrum, by frozen waves, found no imaginary mode at its own wavevectors."]}, "run_times": {"this_property": ["r²SCAN+rVV10 relaxation in a fixed cell, 9 runs (8 atoms, 200 k-points): from 12 s (3 steps) to 23 s (5 steps) on 16 vCPUs (AMD EPYC), summing to 2.7 min.", "r²SCAN+rVV10 finite-difference Γ-point phonons with their ground state, 4 runs (8 atoms): from 3.6 min (200 k-points) to 9.5 min (720 k-points) on 16 vCPUs, summing to 26 min.", "Together these used 7.6 vCPU-hours."]}}